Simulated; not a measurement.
{"formula": "Sc6RuGe2", "space_group": "P-62m", "property": "relaxed structure and formation energy", "method": {"name": "r²SCAN", "program": "dft", "known_error": "On alloys and other crystals with few anions or none in our tests, it missed measured formation enthalpies by 0.05 eV per atom and volumes by 1.5% on average. Its competing phases and elements may have used any of our builds. Put on one zero, their energies agreed within 0.13 meV per atom in nine of ten, but about one magnetic run in fifty ended in another state."}, "notes": ["A learned potential took the relaxation's first steps, and DFT finished it. No distortion of lower symmetry was looked for, except any that an order of spins or orbitals brings, so the crystal may be unstable against one.", "The hull is built from a list of measured and predicted phases of these elements, in the same method. Most of those were relaxed by a learned potential and then loosely by DFT, which in a few left the potential's cell as it was.", "In our tests the cohesive energies of 22 transition metals missed by 0.4 eV per atom on average, and a compound carries its elements' errors in proportion.", "The states at the Fermi level are averaged over about 0.1 eV.", "A label such as Sc1 counts that element's sites, in the structure's order.", "The formation energy is relative to hcp Sc (ferromagnetic in r²SCAN, unlike the real metal; the moments lower that metal by about 40 meV per Sc atom), hcp Ru and diamond Ge.", "Our list of phases has no other structure of this formula, so none was compared."], "caution": "Some of these results are doubtful; see the notes after them.", "structure": {"cell": {"a": 7.274, "c": 4.014}, "sites": [["Sc", "3f", 0.4108, 0, 0], ["Sc", "3g", 0.753, 0, 0.5], ["Ru", "1a", 0, 0, 0], ["Ge", "2d", "1/3", "2/3", 0.5]], "relaxed_in": "r²SCAN", "before_relaxation": {"source": "a calculated one from the Alexandria database", "space_group": "P-62m", "cell": {"a": 7.291, "c": 4.022}, "sites": [["Sc", "3f", 0.4105, 0, 0], ["Sc", "3g", 0.7529, 0, 0.5], ["Ru", "1a", 0, 0, 0], ["Ge", "2d", "1/3", "2/3", 0.5]]}}, "values": {"formation_energy_eV_per_atom": -0.677, "energy_above_hull_meV_per_atom": 38, "cohesive_energy_eV_per_atom": 4.92, "band_gap_eV": 0.0, "states_at_fermi_level_per_eV_per_atom": 0.53, "unenhanced_sommerfeld_coefficient_mJ_per_K2_per_mol_of_atoms": 1.25, "density_g_per_cm3": 4.66, "volume_Å3_per_atom": 20.44, "magnetic_order": "ferromagnetic", "kind_of_order_is_decided_in_this_method": false, "net_moment_μB_per_formula_unit": 0.8, "dimensions_of_bonding": 3, "is_polar": false, "nearest_neighbours_Å": {"Sc–Ru": 2.69, "Sc–Ge": 2.79}, "neighbours": {"Sc1": "4 Ge at 2.98 Å, 1 Ru at 2.99 Å and 6 Sc (2 at 3.20 and 4 at 3.29 Å)", "Sc2": "2 Ru at 2.69 Å, 2 Ge at 2.79 Å and 8 Sc (2 at 3.11, 2 at 3.20 and 4 at 3.29 Å)", "Ru": "9 Sc (6 at 2.69 and 3 at 2.99 Å) [tricapped trigonal prism]", "Ge": "9 Sc (3 at 2.79 and 6 at 2.98 Å) [tricapped trigonal prism]"}, "lowest_mixture_of_other_formulas": [{"formula": "Sc5Ge3", "space_group": "P6_3/mcm", "share_of_atoms": 0.593, "formation_energy_eV_per_atom": -0.919, "structure_is_from": "the Materials Project"}, {"formula": "Sc11Ru4", "space_group": "Fm-3m", "share_of_atoms": 0.37, "formation_energy_eV_per_atom": -0.411, "structure_is_from": "the Materials Project"}, {"formula": "Sc2Ru", "space_group": "I4/mmm", "share_of_atoms": 0.037, "formation_energy_eV_per_atom": -0.506, "structure_is_from": "OQMD"}], "energy_above_that_mixture_meV_per_atom": 38}, "notes_on_the_results": {"notes": ["The magnetic order is undecided, since the lowest states are too close to rank with confidence. DFT often gives a metal weak moments that the real one lacks, so this one's may not be real."]}, "run_times": {"relaxation_and_ground_state": ["The learned potential PET-MAD, first guess at the structure, which DFT may not use (9 atoms): 12 s on 4 vCPUs (AMD EPYC).", "r²SCAN single point, 12 runs (9 atoms): from 11 s (225 k-points, light settings) to 61 s (588 k-points, spin-polarised) on 4 vCPUs (AMD EPYC), summing to 5.5 min.", "r²SCAN single point, 2 runs (18 atoms, spin-polarised, light settings): 41 s (5×5×5 k-mesh) and 45 s (162 k-points) on 16 vCPUs (AMD EPYC).", "r²SCAN relaxation, 2 runs (9 atoms): 16 s (588 k-points, 4 steps) and 20 s (250 k-points, spin-polarised, 5 steps) on 16 vCPUs (AMD EPYC).", "r²SCAN relaxation (9 atoms, 225 k-points, 4 steps): 19 s on 4 vCPUs (AMD EPYC).", "r²SCAN single point with band energies (9 atoms, 588 k-points, bands at 120 k-points, spin-polarised): 33 s on 16 vCPUs (AMD EPYC).", "Together these used 65 vCPU-minutes."]}}